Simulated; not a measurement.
{"formula": "CsScGe2Br8", "space_group": "P-3", "property": "effective masses", "method": {"name": "r²SCAN+rVV10 without spin–orbit coupling or phonons, as the bare bands' conductivity masses, averaged over each edge's carriers at 300 K", "program": "The DFT code and BoltzTraP2 26.3.1"}, "notes": ["A carrier's mass is the harmonic mean over directions.", "The distance to the next band is the least at one k-point, among the states within 0.1 eV of the edge.", "Coordinates of k are in the reciprocal axes of the conventional cell.", "The remaining notes are on the crystal's structure and ground state.", "The gap of a halide in r²SCAN+rVV10 is typically 25 to 35% too narrow, by our tests."], "caution": "Some of these results are doubtful; see the notes after them.", "values": {"electron_mass_mₑ": 3.6, "electron_masses_by_direction_mₑ": {"in the ab plane": 2.5, "along c": 20}, "electron_density_of_states_mass_mₑ": 8.3, "effective_density_of_conduction_states_at_300_K_per_cm3": 6e+20, "conduction_bottom_at": "L", "distance_to_the_next_conduction_band_eV": 0.1, "hole_mass_mₑ": 1.7, "hole_masses_by_direction_mₑ": {"in the ab plane": 1.3, "along c": 4.5}, "hole_density_of_states_mass_mₑ": 5.9, "effective_density_of_valence_states_at_300_K_per_cm3": 3.6e+20, "valence_top_at": "near k = (0.24, −0.06, 0.45)", "distance_to_the_next_valence_band_eV": 0.1}, "structure": {"cell": {"a": 7.034, "c": 9.008}, "sites": [["Cs", "1a", 0, 0, 0], ["Sc", "1b", 0, 0, 0.5], ["Ge", "2d", "1/3", "2/3", 0.3317], ["Br", "2d", "1/3", "2/3", 0.0628], ["Br", "6g", 0.0648, 0.3343, 0.669]], "relaxed_in": "r²SCAN+rVV10", "starting_structure": "a calculated one from the Alexandria database"}, "ground_state": {"method": "r²SCAN+rVV10", "program": "dft", "energy_above_hull_meV_per_atom": 34, "magnetic_order": "none"}, "notes_on_the_results": {"on_the_method": {"known_error": "We have no test on bands as narrow as its electrons', whose masses depend strongly on the functional, and whose real carriers often hop as small polarons, while in our tests the holes' masses of nine semiconductors were 13% off HSE06's."}}, "run_times": {"this_property": ["r²SCAN+rVV10 single point with band energies, 5 runs (12 atoms, 24 k-points): from 9 s (bands at 30 k-points) to 27 s (bands at 320 k-points) on 16 vCPUs (Intel Xeon), summing to 90 s.", "r²SCAN+rVV10 single point with band energies, 2 runs (12 atoms, 24 k-points): 9 s (bands at 1 k-point) and 18 s (bands at 26 k-points) on 4 vCPUs (Intel Xeon).", "BoltzTraP2, band interpolation and Boltzmann transport (12 atoms, 5 bands, 493 irreducible k-points): 10 s on 4 vCPUs (AMD EPYC).", "Together these used 26 vCPU-minutes."]}}